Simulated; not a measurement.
{"formula": "Tl3Ho2ScSe6", "space_group": "C2/m", "property": "effective masses", "method": {"name": "r²SCAN+rVV10 without spin–orbit coupling or phonons, as the bare bands' conductivity masses, averaged over each edge's carriers at 300 K", "program": "Our DFT code and BoltzTraP2 26.3.1", "known_error": "We have no test with 4f electrons in the core, and in our tests against HSE06 with spin–orbit coupling, r²SCAN's mean masses were 8% off for the electrons of 12 semiconductors and 13% off for the holes of nine, which were mostly too light."}, "notes": ["A carrier's mass is the harmonic mean over directions.", "The distance to the next band is the least at one k-point, among the states within 0.1 eV of the edge.", "Spin–orbit coupling on its heavy atoms can change the masses markedly.", "Real 4f levels, which are left out, can lie within the gap, and then take the place of a band edge.", "Coordinates of k are in the reciprocal axes of the conventional cell.", "The remaining notes are on the crystal's structure and ground state.", "Ho is calculated as trivalent, with its 4f electrons held in the core, so their moment and levels are left out. Its PAW file is pslibrary's, regenerated with an added f projector that was set by agreement with VASP.", "Without spin–orbit coupling, a narrow gap in r²SCAN+rVV10 of a compound of Sb, Te, Hg or Tl can be too wide as well as too narrow.", "The ground state's values with spin–orbit coupling are our DFT code's without it, plus the changes that VASP finds in r²SCAN, since our DFT code can't add it with our PAW files that hold 4f electrons in the core."], "caution": "Some of these results are doubtful; see the notes after them.", "structure": {"cell": {"a": 7.018, "b": 12.149, "c": 8.032, "beta": 106.92}, "sites": [["Tl", "2a", 0, 0, 0], ["Tl", "4g", 0, 0.3301, 0], ["Ho", "4h", 0, 0.1663, 0.5], ["Sc", "2d", 0, 0.5, 0.5], ["Se", "4i", 0.2453, 0, 0.704], ["Se", "8j", 0.2282, 0.3388, 0.7006]], "relaxed_in": "r²SCAN+rVV10", "starting_structure": "a calculated one from the Alexandria database"}, "values": {"electron_mass_mₑ": 0.98, "electron_masses_by_direction_mₑ": {"along a": 0.64, "along b": 0.75, "normal to the ab plane": 6.0}, "electron_density_of_states_mass_mₑ": 4.2, "effective_density_of_conduction_states_at_300_K_per_cm3": 2.2e+20, "conduction_bottom_at": "near k = (0.54, 0.38, −0.37)", "distance_to_the_next_conduction_band_eV": 0.01, "hole_mass_mₑ": 0.28, "hole_masses_by_direction_mₑ": {"normal to the ab plane": 0.15, "along a": 0.47, "along b": 0.47}, "hole_density_of_states_mass_mₑ": 0.31, "effective_density_of_valence_states_at_300_K_per_cm3": 4.4e+18, "valence_top_at": "zone-boundary point k = (0, 0, 0.5)", "distance_to_the_next_valence_band_eV": 0.98}, "ground_state": {"method": "r²SCAN+rVV10", "program": "our DFT code", "energy_above_hull_meV_per_atom": 4, "magnetic_order_without_4f_moments": "none"}, "notes_on_the_results": {"notes": ["HSE06 puts the conduction bottom at zone-boundary point k = (0, 1, 0), so the electrons' masses may differ from these."]}, "run_times": {"this_property": ["Our DFT code, r²SCAN+rVV10 single point with band energies, 6 runs (12 atoms, 30 k-points): from 10 s (bands at 55 k-points) to 74 s (bands at 320 k-points) on 16 vCPUs (Intel Xeon), summing to 3.5 min.", "Our DFT code, r²SCAN+rVV10 single point with band energies (12 atoms, 30 k-points, bands at 1 k-point): 17 s on 4 vCPUs (Intel Xeon).", "BoltzTraP2, band interpolation and Boltzmann transport (12 atoms, 6 bands, 656 irreducible k-points): 41 s on 4 vCPUs (AMD EPYC).", "Together these used 59 vCPU-minutes."]}}